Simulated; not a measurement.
{"formula": "C8H13NO3S", "space_group": "P2_1", "property": "spin–orbit splittings at the band edges", "method": {"name": "r²SCAN with spin–orbit coupling", "program": "dft", "known_error": "In our tests on 11 semiconductors with no atom heavier than tellurium, r²SCAN's split-off energies were typically 5% under the measured ones (in Carrier and Wei, arXiv:cond-mat/0403409), while its gaps are usually too narrow, and its spin splittings have had only one test against measurement (Sakano et al., arXiv:1205.3005)."}, "notes": ["The bands, and so the gap, were made self-consistent with spin–orbit coupling, with no atom moved.", "Coordinates of k are in the reciprocal axes of the conventional cell.", "The remaining notes are on the crystal's structure and ground state.", "In a crystal of molecules, the gap in r²SCAN+rVV10 was typically 35 to 45% narrower than by G₀W₀ in our tests."], "values": {"r²SCAN_gap_without_the_coupling_eV": 4.12, "r²SCAN_gap_with_the_coupling_eV": 4.12, "valence_top_at": "near k = (0.23, 0, 0.02)", "conduction_bottom_at": "zone-boundary point k = (0.5, 0, 0)", "valence_spin_splitting_meV": 3, "conduction_spin_splitting_meV": 0, "conduction_spin_splitting_coefficient_α_eV_Å": "under 0.05"}, "structure": {"cell": {"a": 5.041, "b": 17.544, "c": 5.69, "beta": 107.53}, "sites": [["C", "2a", 0.0595, 0, 0.157], ["C", "2a", 0.1032, 0.0101, 0.8998], ["C", "2a", 0.135, 0.4567, 0.2315], ["C", "2a", 0.1394, 0.6243, 0.2789], ["C", "2a", 0.2116, 0.7991, 0.6301], ["C", "2a", 0.3448, 0.7377, 0.5152], ["C", "2a", 0.4418, 0.193, 0.2867], ["C", "2a", 0.4586, 0.7726, 0.3217], ["H", "2a", 0.0536, 0.5471, 0.7939], ["H", "2a", 0.057, 0.8305, 0.4879], ["H", "2a", 0.1116, 0.7742, 0.7575], ["H", "2a", 0.2452, 0.9854, 0.3065], ["H", "2a", 0.2729, 0.1024, 0.7551], ["H", "2a", 0.2987, 0.9824, 0.9017], ["H", "2a", 0.2886, 0.7979, 0.1758], ["H", "2a", 0.2912, 0.2326, 0.1704], ["H", "2a", 0.3299, 0.152, 0.365], ["H", "2a", 0.3712, 0.839, 0.7315], ["H", "2a", 0.3992, 0.3185, 0.5936], ["H", "2a", 0.4312, 0.2315, 0.7573], ["H", "2a", 0.4562, 0.6631, 0.8308], ["O", "2a", 0.1054, 0.6874, 0.3969], ["O", "2a", 0.2552, 0.4449, 0.4444], ["O", "2a", 0.3536, 0.603, 0.2387], ["N", "2a", 0.1008, 0.084, 0.7958], ["S", "2a", 0.1759, 0.4191, 0.9521]], "relaxed_in": "r²SCAN+rVV10", "starting_structure": "a measured one from the Crystallography Open Database"}, "ground_state": {"method": "r²SCAN+rVV10", "program": "dft", "energy_above_hull_meV_per_atom": 159, "magnetic_order": "none"}, "notes_on_the_results": {"notes": ["Without the coupling, neither edge is a threefold level that lies clear of the other bands, so no split-off energy is given.", "Spins at the valence edge: the band's two branches lie 2.7 meV apart. The edge is a valley away from the k-points at which time reversal makes them meet, so it has no linear coefficient.", "Spins at the conduction edge: the band's two branches lie within 1 meV of each other. Near the zone-boundary point k = (0.5, 0, 0) they have no splitting that is linear in k, or one with a coefficient under 0.05 eV Å. The fit gives about 0.008, which is too small to be resolved here.", "The remaining notes are on the crystal's structure and ground state.", "Its volume ends 6% smaller than in the measured structure from which it began. The calculation leaves out thermal and zero-point expansion."]}, "run_times": {"this_property": ["r²SCAN single point, 2 runs (52 atoms): 15 s (24 k-points) and 22 s (96 k-points) on 16 vCPUs (Intel Xeon).", "r²SCAN single point with band energies, 3 runs (52 atoms, 24 k-points): from 13 s (bands at 10 k-points) to 21 s (bands at 32 k-points) on 16 vCPUs, summing to 55 s.", "r²SCAN+SOC single point with band energies (52 atoms, 24 k-points, with a search for the band edges over many further k-points): 2.7 min on 16 vCPUs (Intel Xeon).", "Together these used 68 vCPU-minutes."]}}